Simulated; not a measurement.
{"property": "migration barrier, by several methods", "host": "SiC", "host_structure": "3C", "defect": "interstitial Al", "charge": 3, "unpaired_electrons": 0, "definition": "The highest point of the lowest path that was found on which the guest can travel without end in at least one direction, counted from the defect's lowest form (a form is a relaxed local minimum), at a fixed charge and spin. As for diffusion in equilibrium, the path needn't pass through that form, though a guest that starts there has to get out of it first. The guest may take a host atom's site while that atom stays beside it (within 3.3 Å for the lowest form, unless the path has a lower one, and about 4.7 Å on the way, or 0.3 Å more in the larger cell). It leaves out the energy to form the defect, and any trapping at others. That path is r²SCAN's, for travel in all three dimensions. A rough first look in r²SCAN tried the charges +3 and +1, and set aside +1, for which it had no lowest form that held its carriers. This one was taken as the only one left. It needn't be the stable one at a given Fermi level.", "in_every_method": "The structures are r²SCAN's, in fixed supercells on the host's r²SCAN lattice, and the other methods' values are at those. A method shares the doubts of those that it builds on. There is no zero-point, thermal or spin–orbit term, and the two functionals have no added dispersion term. The values are for supercells with no spin polarisation, and a state with opposite moments on two parts of the defect can be lower. A charged cell has a uniform background, and no correction, which would nearly cancel in a barrier.", "check_against_measurements": "Only the two functionals were set against measurements of anything like this defect. The search can miss a lower form or path, which no later method would mend, and a measured barrier can include trapping or be along a harder direction.", "methods": [{"method": "r²SCAN", "program": "dft", "how": "Plane-wave PAW DFT, on the host's r²SCAN lattice, with the supercell fixed and all atoms free. Forms were relaxed from many starts and joined by climbing-image elastic bands, in r²SCAN at 420 eV, in 128 sites with one mean-value k-point. The search then went on from its low forms and hops in 250 sites with one mean-value k-point. In all it took 61 relaxations and 35 bands in r²SCAN. r²SCAN's barrier is from single points on the deciding structures, at 520 eV with 2×2×2 k-points. Those runs were made earlier, and aren't among the times below.", "known_error": "It missed 10 loosely measured barriers of interstitials, most in nitrides, by 0.43 eV on average (at worst 1.15 too low).", "barrier_eV": 3.07}, {"method": "HSE06", "program": "dft", "how": "r²SCAN's value, plus the change from r²SCAN to HSE06 in self-consistent single points, in 128 sites at 520 eV with one mean-value k-point.", "known_error": "With its own structures it did about as well as r²SCAN on those.", "barrier_eV": 3.09}, {"method": "RPA+ on r²SCAN's orbitals", "program": "dft", "how": "r²SCAN's value, plus the change from r²SCAN to exact exchange with random-phase correlation and a local short-range correction, evaluated once on r²SCAN's orbitals. That is for the whole cell of 128 sites at 500 eV, without the cores' correlation, at the one k-point (½, ½, 0).", "known_error": "It wasn't checked on this sort of defect, and was no nearer than r²SCAN to other guests' measured barriers. Another k-point moved its change by up to 0.24 eV in a test with a small gap, and by 0.03 or less in four others.", "barrier_eV": 3.09, "each_run_with_its_scf": ["20.4 minutes on 32 vCPUs, with 23 GiB", "19.7 minutes on 32 vCPUs, with 23 GiB"]}, {"method": "RPA+ on HSE06's orbitals", "program": "dft", "how": "HSE06's value, plus the change from HSE06 to exact exchange with random-phase correlation and a local short-range correction, evaluated once on HSE06's orbitals. That is for the whole cell of 128 sites at 500 eV, without the cores' correlation, at the one k-point (½, ½, 0).", "known_error": "It wasn't checked on this sort of defect, and was no nearer than r²SCAN to other guests' measured barriers. Other k-points moved its change by up to 0.05 eV in five hops in Si and Ge.", "barrier_eV": 3.08, "each_run_with_its_scf": ["24.1 minutes on 32 vCPUs, with 38 GiB", "23.8 minutes on 32 vCPUs, with 37 GiB"]}, {"method": "CCSD(T) embedded in RPA+", "program": "dft", "how": "The value in RPA+ on HSE06's orbitals, plus the change when coupled cluster with singles, doubles and perturbative triples replaces it for 56 electrons on and around 1 Al, 7 C and 7 Si, in the same cell and at the same k-point. It keeps about 8 to 11 virtual natural orbitals for each occupied one, with an MP2 correction for more. The rest of the crystal stays in RPA+.", "known_error": "It wasn't checked on this sort of defect, and was no nearer than r²SCAN to other guests' measured barriers. A larger region or more virtual orbitals moved it by up to 0.03 eV in five simple closed-shell hops.", "barrier_eV": 3.11, "each_run_with_its_scf_and_rpa": ["55.4 minutes on 32 vCPUs, with 41 GiB", "62.0 minutes on 32 vCPUs, with 41 GiB"]}], "warnings_in_those_runs": {"correlation_precision": "With these settings, the correlated method runs partly below double precision."}, "structures": {"about": "r²SCAN's places in the smaller cell, in Å, of the atoms near the change, at the minimum and then at the saddle, where like atoms are paired by nearness. The saddle needn't lie beside the minimum, so the arrows needn't show a single hop, and an atom's periodic image may be nearer to the guest than the place that is shown. A star marks CCSD(T)'s region.", "unit_cell_ang": [[4.356, 0.0, 0.0], [0.0, 4.356, 0.0], [0.0, 0.0, 4.356]], "supercell_ang": [[0.0, 8.713, 8.713], [8.713, 0.0, 8.713], [8.713, 8.713, 0.0]], "atoms": ["Al* 0.00 0.00 0.00 → -0.68 0.68 -0.67", "C* 1.09 -1.09 1.09 → 1.07 -1.08 1.08", "C* -1.09 1.09 1.09 → -1.11 1.11 1.12", "C* -1.09 -1.09 -1.09 → -1.11 -1.11 -1.11", "C* 1.09 1.09 -1.09 → 1.11 1.11 -1.11", "Si* -2.37 -0.01 0.00 → -2.52 -0.12 0.10", "Si* 0.00 2.37 0.00 → 0.12 2.52 0.10", "Si* 0.00 0.00 -2.37 → 0.11 -0.11 -2.51", "Si* 2.37 0.00 0.00 → 2.21 -0.01 0.01", "Si* 0.00 0.00 2.37 → 0.01 -0.01 2.21", "Si* 0.00 -2.37 0.00 → 0.01 -2.21 0.01", "Si* -2.19 2.19 -2.19 → -2.20 2.19 -2.20", "C* -3.30 1.10 -1.11 → -3.28 1.07 -1.08", "C* -1.11 3.30 -1.11 → -1.07 3.28 -1.08", "C* -1.11 1.11 -3.30 → -1.08 1.08 -3.28"]}, "run_times": ["r²SCAN single point, in the DFT code, 2 runs (129 atoms): 10 to 11 s each on 16 vCPUs (AMD EPYC).", "HSE06 single point, in the DFT code, 2 runs (129 atoms): 26 to 39 s each on 16 vCPUs (AMD EPYC).", "RPA+ single point on r²SCAN's orbitals, in the DFT code, 2 runs (129 atoms): 1,184 to 1,222 s each on 32 vCPUs (AMD EPYC).", "RPA+ single point on HSE06's orbitals, in the DFT code, 2 runs (129 atoms): 1,429 to 1,445 s each on 32 vCPUs (AMD EPYC).", "CCSD(T) within RPA+ single point on HSE06's orbitals, in the DFT code, 2 runs (129 atoms): 3,324 to 3,723 s each on 32 vCPUs (AMD EPYC)."]}